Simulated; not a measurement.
{"property": "binding of a point defect to a dislocation", "host": "GaN", "host_structure": "wurtzite", "dislocation": "threading edge (a-type) dislocation", "burgers_vector": "1/3⟨11-20⟩, 3.18 Å long", "line": "[0001]", "glide_plane": "{1-100}", "form": "5/7 ring (rings as seen along the line)", "defect": "Ge in place of Ga", "series": ["Substitutes for Ga, and its vacancy, at the threading edge (a-type) dislocation (5/7 ring) in GaN, by defect", "Ge in place of Ga at the dislocations of GaN, by dislocation"], "definition": "The defect's energy in the perfect crystal less that at its best place found at the core, each over the same cell without it, so that a positive value means attraction. The defect is defined by the atoms added and removed, and may take any shape. The main value has the Fermi level 51% of the way up each method's own gap, which is about as near to the middle as the clean cores stay neutral in HSE06, and on each side the charge that HSE06 makes stable there, among those found. The cores' own bands keep their filling.", "cell": "A periodic cell of 680 atoms, 10.4 Å long along the line, has two straight dislocations of opposite sign. Each lies 17 Å from the nearest other, and the cell was strained to cancel its mean stress, except along the line. One dislocation takes the defect.", "method": "Plane-wave PAW DFT in our DFT code, at 0 K, with no vibrations or spin–orbit coupling. Every run has a cutoff of 330 eV (the middle of its fade, and below the program's default for many elements) and Gaussian smearing of 0.01 eV. r²SCAN relaxed the structures, at its own lattice. The values in HSE06 and a dielectric-dependent r²SCAN hybrid (18.4% exact exchange, which is 1/ε∞ in r²SCAN) are single points on those. Each supercell's energy follows our DFT code's search for lower electronic states, magnetic ones included. The reference is a perfect supercell of 672 atoms with the same length along the line. Forces are under 0.02 eV/Å, at the k-point (¼, ¼, ¼). Charged cells have Kumagai and Oba's correction, with r²SCAN's static permittivity (a mean of 9.9), and the two cells are aligned by the potential at the atoms farthest from the cores. A charge counts only where our own test finds its carriers bound to the defect, and not spread through the cell or along a core. A carrier that only a hybrid's own relaxation would trap is missed.", "search": "At the core the learned potential PET-MAD made 62 relaxations, from unlike sites and from random leaps. At each charge of the main search another learned potential relaxed 41 starts. DFT relaxed 24 structures: the lowest of those and some sites picked for their strain or bonding, and at other charges its own lowest and some with a bond opened. The perfect crystal was searched likewise, with 3 in DFT.", "known_errors": "This kind of calculation missed its small check against measurements. In Si, r²SCAN binds neutral O 44% and neutral B 90% more strongly than measured, and neutral Au 53% more weakly, though measurements average over sites. A weaker check of sites, mostly against images of nitride alloys, passed with 9 of 10: in eight cases in GaN, AlN and diamond (four from one experiment) r²SCAN puts the solute on the observed side of the core, as its size alone would, and in GaN it picks the dislocation that gathers more Al, but not the one that gathers more Mg. Binding energies in other hosts, and the charge levels, are unchecked. In 15 repeats, a cell with 1.8 times the atoms changed r²SCAN's binding by 0.025 eV (3%) on average, and by up to 0.08 eV (20%) for a charged dopant in GaAs. In 5, a longer line changed it by 0.016 eV (1%) on average. In 29 random cases, two searches from different seeds, one twice as wide and neither with exchanges of atoms, gave main values within 0.05 eV in 25. For a vacancy and an interstitial in SiC they differed by 0.6 and 0.7 eV (19 and 66%). In 6 cases the energy at some charge differed by over 0.1 eV, so the other charges and the levels are less sure. On 67 bindings in 14 semiconductors, r²SCAN in VASP differed by 0.024 eV (2%) on average, and at most by 0.18 eV (43%), for Cu in InP. That leaves out five in which VASP ended in another spin state, and those in which it gave no value. In 58 tests of r²SCAN, PBEsol and RPBE on small cells, these settings gave forces within 0.5% of those at 600 eV with the default cores.", "charge": {"at_the_core": 1, "in_the_perfect_crystal": 1}, "binding_energy_eV": {"r²SCAN": 0.83, "HSE06": 0.83, "dielectric-dependent r²SCAN hybrid": 0.86}, "agreement": "All find attraction. They span 0.03 eV, or 4% of their mean size.", "by_charge": {"+1": {"r²SCAN at the core": "3 N + 1 Ga at 1.85–2.26 Å, 0.0 μB", "r²SCAN in the perfect crystal": "4 N at 1.88–1.89 Å, 0.0 μB", "binding_eV": {"r²SCAN": 0.83, "HSE06": 0.83}}, "0": {"r²SCAN at the core": "3 N + 1 Ga at 1.86–2.28 Å, 1.0 μB", "r²SCAN in the perfect crystal": "leaves electrons in a band"}, "−1": {"r²SCAN at the core": "3 N at 1.80–1.93 Å, 0.0 μB", "r²SCAN in the perfect crystal": "leaves electrons in a band"}, "−3": {"r²SCAN at the core": "leaves electrons in a band", "r²SCAN in the perfect crystal": "not calculated"}}, "charge_levels": {"about": "Transitions between the charges that count, in eV above the perfect crystal's valence edge, so with no shallow, hydrogen-like ones. HSE06 has only the charges that r²SCAN makes stable, or nearly so, in or near its gap, at the core or in the crystal. The core's are given only within the window in which the clean core stays neutral, as judged by the clean array's bands and by opening a bond to trap two carriers, with like trials of one.", "r²SCAN": {"crystal's_gap": 2.37, "in_the_perfect_crystal": "none found", "window": [1.14, 1.99], "at_the_core": {"+1/0": 1.28, "0/−1": 1.76}, "binding_eV_with_the_Fermi_level_at_the_window's_ends": [0.83, 1.77]}, "HSE06": {"crystal's_gap": 3.21, "in_the_perfect_crystal": "none found", "window": [1.6, 2.8], "at_the_core": {"+1/0": 2.05, "0/−1": 2.22}, "binding_eV_with_the_Fermi_level_at_the_window's_ends": [0.83, 2.17]}}, "by_place": {"about": "r²SCAN's binding at each unlike place that it relaxed, with the charge +1 there and in the perfect crystal.", "columns": ["x from the core's middle (Å)", "y", "the clean site's volume (% over the crystal's)", "nearest atoms", "binding (eV)"], "rows": [[1.1, 0.0, 13.2, "3 N + 1 Ga at 1.85–2.26 Å", 0.83], [-1.0, 0.0, 12.8, "3 N + 1 Ga at 1.84–2.26 Å", 0.82], [0.1, -2.9, -6.7, "4 N at 1.84–1.86 Å", 0.42], [0.1, -4.7, -6.9, "4 N at 1.83–1.86 Å", 0.36], [1.5, -1.9, -6.4, "4 N at 1.78–1.85 Å", 0.29], [-13.5, 0.7, 0.1, "4 N at 1.87–1.89 Å", 0.03, "between the dislocations"], [0.1, 3.8, 14.3, "4 N at 1.91–1.98 Å", -0.39]]}, "structures_in_r²SCAN": {"about": "Of the main states. Atoms are given in Å from the guest, with z along the line, and at the core y normal to {1-100}. The crystal's nearest neighbours are 1.95 Å apart. A Löwdin charge depends on its basis, and suits only a comparison of the two places.", "clean_core": {"period_ang": 5.18, "in_5.18_ang_of_line": {"rings_of_3_4_5_or_7_atoms": {"4": 1, "5": 2, "7": 2}, "atoms_without_their_four_usual_neighbours": {"Ga bonded to 1 Ga and 3 N": 2, "N bonded to 3 Ga and 1 N": 2}}, "shortest_and_longest_bonds_ang": {"Ga–N": [1.87, 2.1], "Ga–Ga": [2.23, 2.23], "N–N": [1.57, 1.57]}, "least_and_greatest_bond_angle_deg": [81, 135]}, "at_the_core": {"ang_from_the_core's_middle": 1.1, "side": "level with its middle", "clean_site's_Voronoi_volume_percent_over_the_crystal's": 13.2, "clean_site's_neighbours": {"Ga": 1, "N": 3}, "electron's_potential_energy_at_the_clean_site_over_the_far_atoms'_eV": 0.51, "nearest_atoms": "3 N + 1 Ga at 1.85–2.26 Å", "ang_off_its_site": 0.05, "host_atoms_that_moved_over_0.3_bonds": 0, "Lowdin_charge_e": 0.87, "moment_added_to_the_cell_muB": 0.0, "charge_correction_eV": 0.06, "atoms": ["Ge 0.00 0.00 0.00", "N 1.31 1.19 -0.53", "N 0.39 -1.76 -0.56", "N -0.26 -0.06 1.99", "Ga -2.26 -0.05 0.04", "N -1.84 -0.08 2.03", "Ga 1.12 1.21 -2.51", "Ga 3.00 0.37 0.11", "Ga -1.06 -2.87 0.09", "Ga 0.32 -1.82 -2.51", "Ga 0.80 3.02 0.11", "N -0.28 -0.06 -3.12", "N -2.51 -1.84 -0.58", "Ga 1.15 1.22 2.69", "Ga 1.94 -2.64 0.11", "Ga 0.34 -1.84 2.70"]}, "in_the_perfect_crystal": {"nearest_atoms": "4 N at 1.88–1.89 Å", "ang_off_its_site": 0.0, "host_atoms_that_moved_over_0.3_bonds": 0, "Lowdin_charge_e": 1.26, "moment_added_to_the_cell_muB": 0.0, "charge_correction_eV": 0.06, "atoms": ["Ge 0.00 0.00 0.00", "N 1.54 -0.89 -0.62", "N 0.00 1.77 -0.62", "N -1.54 -0.89 -0.62", "N 0.00 0.00 1.89", "Ga -1.61 -0.93 2.59", "Ga 0.00 1.86 2.59", "Ga 1.61 -0.93 2.59", "Ga 1.59 -0.92 -2.61", "Ga 0.00 1.84 -2.61", "Ga -1.59 -0.92 -2.61", "Ga 1.59 -2.78 0.01", "Ga 3.20 0.02 0.01", "Ga -1.61 2.76 0.01", "Ga 1.61 2.76 0.01", "Ga -3.20 0.02 0.01", "Ga -1.59 -2.78 0.01", "N 0.00 0.00 -3.24"]}}, "run_times": ["r²SCAN relaxation of the host alone in the dipole's cell, with a search for lower electronic states, in our DFT code (680 atoms): 716 s on 32 vCPUs (AMD EPYC).", "a search of a defect's sites and shapes, with the learned potential PET-MAD, 2 runs (672 to 680 atoms): 202 to 281 s each on 16 vCPUs (AMD EPYC).", "r²SCAN relaxation of the defect in the dipole's cell, with a search for lower electronic states, in our DFT code, 19 runs (680 atoms): 845 to 4,055 s each on 32 vCPUs (AMD EPYC, Intel Xeon).", "relaxations with a learned potential, and not DFT, 7 runs (672 to 680 atoms): 5 to 17 s each on one shared H100.", "r²SCAN relaxation of the defect in the dipole's cell, with a search for lower electronic states, in our DFT code, 5 runs (680 atoms): 40 to 107 s each on one H100.", "r²SCAN relaxation of the host after the guest has left, in the dipole's cell, with a search for lower electronic states, in our DFT code (680 atoms): 1,992 s on 32 vCPUs (AMD EPYC).", "HSE06 single point of the defect in the dipole's cell, with a search for lower electronic states, in our DFT code, 3 runs (680 atoms): 86 to 100 s each on one H100.", "HSE06 single point of the host alone in the dipole's cell, with a search for lower electronic states, in our DFT code (680 atoms): 82 s on one H200.", "r²SCAN relaxation of carriers that the clean core traps, in the dipole's cell, with a search for lower electronic states, in our DFT code, 8 runs (680 atoms): 849 to 7,930 s each on 32 vCPUs (AMD EPYC, Intel Xeon).", "HSE06 single point of carriers that the clean core traps, in the dipole's cell, with a search for lower electronic states, in our DFT code (680 atoms): 81 s on one H200.", "HSE06 single point of carriers that the clean core traps, in the dipole's cell, with a search for lower electronic states, in our DFT code, which lacked memory, which ended unfinished, 2 runs: 1,115 to 1,373 s each on 60 vCPUs (Intel Xeon).", "HSE06 single point of carriers that the clean core traps, in the dipole's cell, with a search for lower electronic states, in our DFT code (680 atoms): 106 s on one H100.", "HSE06 single point of carriers that the clean core traps, in the dipole's cell, with a search for lower electronic states, in our DFT code (680 atoms): 3,462 s on 32 vCPUs (Intel Xeon).", "dielectric-dependent r²SCAN hybrid single point of the defect in the dipole's cell, with a search for lower electronic states, in our DFT code (680 atoms): 105 s on one H200.", "dielectric-dependent r²SCAN hybrid single point of the host alone in the dipole's cell, with a search for lower electronic states, in our DFT code (680 atoms): 101 s on one H200.", "r²SCAN relaxation of the host alone in the perfect supercell, with a search for lower electronic states, in our DFT code (672 atoms): 531 s on 32 vCPUs (AMD EPYC).", "r²SCAN relaxation of the defect in the perfect supercell, with a search for lower electronic states, in our DFT code, 3 runs (672 atoms): 863 to 1,218 s each on 32 vCPUs (AMD EPYC).", "HSE06 single point of the defect in the perfect supercell, with a search for lower electronic states, in our DFT code (672 atoms): 81 s on one H200.", "HSE06 single point of the host alone in the perfect supercell, with a search for lower electronic states, in our DFT code (672 atoms): 81 s on one H100.", "dielectric-dependent r²SCAN hybrid single point of the defect in the perfect supercell, with a search for lower electronic states, in our DFT code (672 atoms): 115 s on one H100.", "dielectric-dependent r²SCAN hybrid single point of the host alone in the perfect supercell, with a search for lower electronic states, in our DFT code (672 atoms): 99 s on one H200."]}